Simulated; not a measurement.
{"title": "The resistivity that dilute O adds to Al2La", "method": "Plane-wave PAW DFT in our DFT code, at 570 eV with a Fermi–Dirac smearing of 0.1 eV. In a small cell of 96 sites, r²SCAN relaxed each defect from one or more shaken starts with no symmetry, and the lowest end was searched for lower electronic and magnetic states in each functional but LAK, which is run without spin, and only where r²SCAN finds no moment. A moment that gains under 0.01 eV is dropped. That form, and up to two within 0.2 eV of it, were then relaxed with their symmetry held in a large cell of 192 sites at the crystal's own lattice, which chose between them. The resistivity is that of a lone defect in the infinite metal, to all orders in the large cell's self-consistent potential (on 3×3×3 k-points), and is averaged over its equivalent sites and orientations. One at.% is one defect for each 100 of the crystal's atoms. PBEsol, RPBE and LAK take the same structure, scaled to their own volume of the crystal. It's the cold, dilute limit, with no phonons, clusters or Kondo effect, and with no spin–orbit coupling unless that is named.", "our tests": "In our r²SCAN tests on about ten symmetric defects in six good metals, a denser mesh or a smearing of 0.04 eV changed the resistivity by at most 2%, and a cell of half the size by at most 4% (or 5% for one very weak scatterer). On 28 impurities' places, about twice as many fresh starts of the same kinds found nothing lower by more than about 0.01 eV, but other kinds of start often did. The functionals' spread is no bound on the error. Every guest between the sites also had a separate search, which began with it in a host atom's place. That found a lower form for about one in twelve, all in compounds, and their records give that form or tell of it. About half of all the guests between the sites also had a wider search in VASP, which led to a form lower than ours for about 4% of them, so some of the rest probably have one too. Where H, B, C, N, O, F, P, S, Cl or Ar stands for a host atom, it was also searched from farther off that site. That found a lower form or pair at about one site in five, as their records say. Other guests had that search only in a few roomy hosts. About 600 of the searched sites also had a wider search in VASP, which led to a still lower form or pair at about 4% of them, so some of the rest probably have one too.", "lab check": "This method passed its lab check on elemental metals. The main method differed from the measured residual resistivities of 67 solutes and vacancies, in 12 elemental metals, by 30% on average, where our limit for passing is 35%. The 6 vacancies were off by a factor of 1.6 on average (5 too high), and the 12 solutes in cobalt by a factor of 1.6 on average (11 too low). The worst was a magnetic solute, too low by a factor of 4.9 in r²SCAN, but within a quarter in three other functionals. The main method differed from 6 less certain values, among them Ru's only two, by a factor of 2.3 on average. We found no measurement for Rh, Ir or a compound.", "host": {"formula": "Al2La", "structure": "C15", "space group": "Fd-3m (227)", "a, b and c in r²SCAN, Å": [8.135, 8.135, 8.135]}, "defects": [{"defect": "O between the sites", "the added resistivity in the dilute limit, in µΩ·cm per at.%, as a mean over directions": {"r²SCAN": 23.9, "PBEsol": 22.5, "RPBE": 23.2, "LAK": 25.5}, "the methods' range, as % of their mean": 13, "that resistivity from the small cell, in r²SCAN": {"relaxed": 24.5}, "the relaxed defect, in r²SCAN": {"nearest atoms' distances from it, Å (and those of their sites in the perfect crystal)": ["2 Al at 1.82 (1.67)"], "largest move of a host atom, Å": 0.17, "swelling of the crystal at a fixed number of sites, Å³, from the stress": 9.2, "Bader charge, e": -1.72, "host atoms' median Bader charges, e": {"La": 1.1, "Al": -0.55}}, "search": {"starts": 7, "of which ended in this form": 6, "next lowest ends, in r²SCAN": [{"eV higher, in the small cell": 0.92, "nearest atoms": {"Al": 3, "La": 1}, "shortest distance, Å": 1.92}]}}, {"defect": "O bound to a vacancy on the La site", "the added resistivity in the dilute limit, in µΩ·cm per at.%, as a mean over directions": {"r²SCAN": 45.3, "PBEsol": 43.1, "RPBE": 45.5, "LAK": 48.9}, "the methods' range, as % of their mean": 13, "that resistivity from the small cell, in r²SCAN": {"relaxed": 49.0, "with the host's atoms left on their sites": 38.1}, "the relaxed defect, in r²SCAN": {"nearest atoms' distances from it, Å (and those of their sites in the perfect crystal)": ["2 Al at 1.83 (1.71)"], "largest move of a host atom, Å": 0.44, "distance from the site's middle, Å": 2.12, "swelling of the crystal at a fixed number of sites, Å³, from the stress": -0.4, "Bader charge, e": -1.7, "host atoms' median Bader charges, e": {"La": 1.1, "Al": -0.55}}, "search": {"starts": 6, "of which ended in this form": 2, "next lowest ends, in r²SCAN": [{"eV higher, in the large cell": 0.2, "nearest atoms": {"Al": 2}, "shortest distance, Å": 1.81}, {"eV higher, in the small cell": 1.21, "nearest atoms": {"La": 4}, "shortest distance, Å": 2.41}, {"eV higher, in the small cell": 1.5, "nearest atoms": {"Al": 3}, "shortest distance, Å": 1.89}]}}, {"defect": "O bound to a vacancy on the Al site", "the added resistivity in the dilute limit, in µΩ·cm per at.%, as a mean over directions": {"r²SCAN": 48.5, "PBEsol": 44.7, "RPBE": 44.9, "LAK": 50.9}, "the methods' range, as % of their mean": 13, "that resistivity from the small cell, in r²SCAN": {"relaxed": 50.1, "with the host's atoms left on their sites": 41.6}, "the relaxed defect, in r²SCAN": {"nearest atoms' distances from it, Å (and those of their sites in the perfect crystal)": ["1 Al at 1.79 (1.67)"], "largest move of a host atom, Å": 0.27, "distance from the site's middle, Å": 1.78, "swelling of the crystal at a fixed number of sites, Å³, from the stress": 3.7, "Bader charge, e": -1.53, "host atoms' median Bader charges, e": {"La": 1.1, "Al": -0.55}}, "search": {"starts": 6, "of which ended in this form": 2, "next lowest ends, in r²SCAN": [{"eV higher, in the large cell": 0.09, "nearest atoms": {"Al": 2}, "shortest distance, Å": 1.82}, {"eV higher, in the small cell": 1.3, "nearest atoms": {"Al": 1}, "shortest distance, Å": 1.81}, {"eV higher, in the small cell": 1.49, "nearest atoms": {"Al": 1}, "shortest distance, Å": 1.83}]}}], "where it sits": {"about": "Each place's energy over the lowest one's, in eV, with any host atom that it replaces returned to the crystal. Vibrations are left out, and this doesn't say how much dissolves. The energies depend on the host's chemical potentials, and are given at the two outer bounds, where one of its own point defects costs nothing. A compound that forms a second phase first can stop an eV or more short of either. A functional is left out if those defects lack it, or if in it they would form by themselves. A place that is lowest at both bounds is lowest at any composition, and otherwise these don't settle it.", "at the bound that is rich in Al": {"between the sites": {"r²SCAN": 0.0, "PBEsol": 0.0, "RPBE": 0.04}, "bound to a vacancy on the La site": {"r²SCAN": 0.03, "PBEsol": 0.29, "RPBE": 0.0}, "bound to a vacancy on the Al site": {"r²SCAN": 1.87, "PBEsol": 1.86, "RPBE": 1.68}}, "at the bound that is rich in La": {"between the sites": {"r²SCAN": 0.0, "PBEsol": 0.0, "RPBE": 0.0}, "bound to a vacancy on the La site": {"r²SCAN": 2.67, "PBEsol": 2.68, "RPBE": 2.26}, "bound to a vacancy on the Al site": {"r²SCAN": 0.55, "PBEsol": 0.66, "RPBE": 0.49}}, "halfway between those": {"between the sites": {"r²SCAN": 0.0, "PBEsol": 0.0, "RPBE": 0.0}, "bound to a vacancy on the La site": {"r²SCAN": 1.35, "PBEsol": 1.49, "RPBE": 1.11}, "bound to a vacancy on the Al site": {"r²SCAN": 1.21, "PBEsol": 1.26, "RPBE": 1.07}}}, "series": ["The resistivity of O between the sites in conductors for wiring", "The resistivity of foreign atoms between the sites of Al2La", "The resistivity of O in place of an atom in conductors for wiring", "The resistivity of foreign atoms on the La site of Al2La", "The resistivity of foreign atoms on the Al site of Al2La"], "structures, in r²SCAN": {"crystal": {"primitive vectors, Å": [[0.0, 4.0677, 4.0677], [4.0677, 0.0, 4.0677], [4.0677, 4.0677, 0.0]], "atoms, Å": ["La 0 0 0", "La 2.0338 2.0338 2.0338", "Al 5.0846 5.0846 5.0846", "Al 5.0846 3.0508 3.0508", "Al 3.0508 5.0846 3.0508", "Al 3.0508 3.0508 5.0846"], "supercell, in primitive vectors": [[-2, 2, -2], [2, -2, -2], [-2, -2, 2]]}, "O between the sites": {"place in the crystal, Å": [2.034, 2.034, -0.163], "nearest atoms, from there": ["O 0 0 0", "Al 1.117 -1.117 -0.913", "Al -1.117 1.117 -0.913", "La 0 0 2.362", "La 1.942 1.942 0.132", "La -1.942 -1.942 0.132", "Al -1.019 -1.019 -2.956", "Al 1.019 1.019 -2.956", "Al 3.097 -1.068 1.182", "Al 1.068 -3.097 1.182", "Al -1.068 3.097 1.182", "Al -3.097 1.068 1.182", "Al 3.099 -3.099 -0.845", "Al -3.099 3.099 -0.845", "La 0.001 4.066 -1.877", "La -0.001 -4.066 -1.877", "La -4.066 -0.001 -1.877", "La 4.066 0.001 -1.877", "Al -1.021 -3.057 3.214", "Al -3.057 -1.021 3.214", "Al 3.057 1.021 3.214", "Al 1.021 3.057 3.214", "La -2.037 2.037 -3.918", "La 2.037 -2.037 -3.918", "La -2.039 2.039 4.238", "La 2.039 -2.039 4.238"]}, "O bound to a vacancy on the La site": {"place in the crystal, Å": [0.0, 0.0, 0.0], "nearest atoms, from there": ["O -2.122 0 0", "La -1.832 1.757 -1.757", "La -1.832 -1.757 1.757", "La 1.879 -1.892 -1.892", "La 1.879 1.892 1.892", "Al 3.08 1.043 -1.043", "Al 3.08 -1.043 1.043", "Al 1.059 1.037 -3.1", "Al 1.059 -3.1 1.037", "Al 1.059 3.1 -1.037", "Al 1.059 -1.037 3.1", "Al -3.056 1.116 1.116", "Al -3.056 -1.116 -1.116", "Al -1.039 -1.116 -3.154", "Al -1.039 -3.154 -1.116", "Al -1.039 3.154 1.116", "Al -1.039 1.116 3.154", "Al -1.013 1.006 -5.056", "Al -1.013 -5.056 1.006", "Al -1.013 5.056 -1.006", "Al -1.013 -1.006 5.056", "Al 5.053 1.019 1.019", "Al 5.053 -1.019 -1.019", "Al 1.017 -1.03 -5.074", "Al 1.017 -5.074 -1.03", "Al 1.017 5.074 1.03", "Al 1.017 1.03 5.074"]}, "O bound to a vacancy on the Al site": {"place in the crystal, Å": [5.085, 5.085, 5.085], "nearest atoms, from there": ["O -1.064 -1.064 0.958", "Al 2.044 2.044 0.073", "Al -2.08 -2.08 -0.116", "Al -0.06 -2.073 -2.154", "Al -2.073 -0.06 -2.154", "Al 0.107 2.114 2.115", "Al 2.114 0.107 2.115", "La -2.829 0.876 0.939", "La 0.876 -2.829 0.939", "La 1 1 -3.033", "La 3.061 -0.999 -1.012", "La -0.999 3.061 -1.012", "La -0.988 -0.988 3.201", "Al -2.031 4.047 2.045", "Al 4.047 -2.031 2.045", "Al -4.053 2.028 -2.041", "Al 2.028 -4.053 -2.041", "Al 4.066 2.043 -2.026", "Al 2.043 4.066 -2.026", "Al -2.037 2.036 -4.075", "Al 2.036 -2.037 -4.075", "Al -2.038 2.057 4.077", "Al 2.057 -2.038 4.077", "Al -2.09 -4.118 2.036", "Al -4.118 -2.09 2.036", "La -5.074 -1.012 -1.023", "La -1.012 -5.074 -1.023"]}}, "run_times": ["r²SCAN relaxation of the perfect crystal in our DFT code (6 atoms): 13 s on 8 vCPUs (AMD EPYC).", "r²SCAN relaxations from several starts, without symmetry, in our DFT code, 3 runs (96 to 97 atoms): 4,375 to 9,153 s each on 16 vCPUs (AMD EPYC, Intel Xeon 6975P-C, Intel Xeon Platinum 8259CL).", "r²SCAN search for lower electronic states in our DFT code, 3 runs (96 to 97 atoms): 412 to 2,555 s each on 16 vCPUs (AMD EPYC, Intel Xeon).", "PBEsol stresses of the perfect crystal, for its volume, in our DFT code (6 atoms): 17 s on 8 vCPUs (AMD EPYC).", "PBEsol search for lower electronic states in our DFT code, 2 runs (96 to 97 atoms): 446 to 607 s each on 16 vCPUs (AMD EPYC 9755, Intel Xeon 6975P-C).", "RPBE stresses of the perfect crystal, for its volume, in our DFT code (6 atoms): 27 s on 8 vCPUs (Intel Xeon).", "RPBE search for lower electronic states in our DFT code, 3 runs (96 to 97 atoms): 456 to 1,107 s each on 16 vCPUs (Intel Xeon, Intel Xeon 6975P-C).", "r²SCAN relaxation in our DFT code, in which at least one calculation stopped for want of memory, 5 runs: 105 to 512 s each on 16 vCPUs (AMD EPYC, AMD EPYC 9755, Intel Xeon 6975P-C, Intel Xeon Platinum 8488C).", "r²SCAN relaxation in our DFT code, 5 runs (192 to 193 atoms): 25 to 44 s each on one H100.", "r²SCAN residual resistivity in our DFT code, in which at least one calculation stopped for want of memory, 2 runs: 75 to 1,446 s each on 16 vCPUs (AMD EPYC, Intel Xeon).", "r²SCAN residual resistivity in our DFT code, 2 runs (192 to 193 atoms): 32 to 36 s each on one H100.", "PBEsol residual resistivity in our DFT code, 2 runs (192 to 193 atoms): 655 to 1,112 s each on 16 vCPUs (Intel Xeon, Intel Xeon 6975P-C).", "RPBE residual resistivity in our DFT code, in which at least one calculation stopped for want of memory, 2 runs: 210 to 641 s each on 16 vCPUs (Intel Xeon).", "RPBE residual resistivity in our DFT code, 2 runs (192 to 193 atoms): 34 to 38 s each on one H100.", "LAK stresses of the perfect crystal, for its volume, in our DFT code (6 atoms): 20 s on 8 vCPUs (Intel Xeon).", "LAK residual resistivity in our DFT code, in which at least one calculation stopped for want of memory, 3 runs: 67 to 263 s each on 16 vCPUs (AMD EPYC 9755, AMD EPYC 9R45, Intel Xeon 6975P-C).", "LAK residual resistivity in our DFT code, 3 runs (192 to 193 atoms): 37 to 49 s each on one H100.", "r²SCAN residual resistivity in our DFT code, 6 runs (96 to 192 atoms): 132 to 1,815 s each on 16 vCPUs (AMD EPYC, AMD EPYC 9755, Intel Xeon, Intel Xeon 6975P-C).", "r²SCAN single point on the perfect supercell in our DFT code, 2 runs (96 to 192 atoms): 15 to 34 s each on 16 vCPUs (AMD EPYC).", "PBEsol single point on the perfect supercell in our DFT code (192 atoms): 32 s on 16 vCPUs (AMD EPYC).", "RPBE single point on the perfect supercell in our DFT code (192 atoms): 42 s on 16 vCPUs (AMD EPYC).", "r²SCAN stresses of the perfect crystal, for its volume, in our DFT code (6 atoms): 16 s on 8 vCPUs (Intel Xeon).", "RPBE residual resistivity in our DFT code (192 atoms): 1,233 s on 16 vCPUs (Intel Xeon).", "PBEsol search for lower electronic states in our DFT code, in which at least one calculation stopped for want of memory: 729 s on 16 vCPUs (AMD EPYC 9755).", "PBEsol search for lower electronic states in our DFT code (96 atoms): 21 s on one H100.", "PBEsol residual resistivity in our DFT code, in which at least one calculation stopped for want of memory: 116 s on 16 vCPUs (Intel Xeon 6975P-C).", "PBEsol residual resistivity in our DFT code (192 atoms): 30 s on one H100."]}